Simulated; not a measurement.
{"material": "Er on GaSb(110)", "family": "semiconductors under one contact", "design": {"semiconductor": "GaSb", "face": "(110)", "contact": "Er"}, "name": "Er on GaSb(110)", "semiconductor": "GaSb", "semiconductor_face": "(110)", "contact": "Er", "contact_structure": "hcp", "contact_space_group": "P6_3/mmc", "spin": "none, so any magnetic order is left out", "terminating_element": null, "segregated_element": null, "method": "Periodic cells of alternating semiconductor and contact, each with two interfaces and its own orientation of the contact, which takes the strain. The learned potential PET-MAD chose each cell's endings and arrangement. Our DFT code then relaxed all but the semiconductor's middle in r²SCAN (PAW, 480 eV). A barrier joins r²SCAN's Fermi level to the bulk's HSE06 band edges through the electrostatic potential in that middle, with spin–orbit coupling in the valence edge. It and the interface energy are means of the cell's two interfaces. The interface energy is against the bulk semiconductor and the strained contact, whose strain energy is the learned potential's, at the chemical potentials given, which are in the middle of any range that is left free, and against the pure element for any added atoms. That with no reservoir has each cell at the potentials that favour it least, of those that the two crystals allow. A relaxation has settled once its forces are under 0.12 eV/Å and the next step promises under 0.03 eV, or once they are under 0.35 eV/Å and two steps have gained under 0.03 eV.", "check_against_measurements": {"summary": "The calculated electron barriers were compared with 84 published values, for cleanly laid metals and a few silicides on 16 semiconductors, and their difference between two semiconductors under one contact was 0.42 eV off (root mean square), or 0.38 eV without two partly finished cases. Diamond, SiC, GaN and ZnO were then set aside, as their barriers had been 0.6 to 1.2 eV off in separate checks of changing the contact, and on the other eleven it was 0.30 eV off, against 0.58 eV for predicting none, with barriers that were 0.16 eV too low on average, and nearly 0.4 eV on ZnS, ZnTe and CdTe. The difference between two contacts on one III–V crystal was worse than predicting none, and so was that between two nitrides or other such compounds on Si or Ge. On Ge, counting a later comparison, six of the seven contacts that were calculated under 0.35 eV measure 0.49 to 0.60. The ordered alloys, InAs, GaSb, AlSb, AlP, BP, BAs, BeTe, CdSe, the polar faces of CdS, compound contacts on any of these but Si and Ge, hole barriers, interface energies and the effect of changing the face are unchecked.", "properties": {"electron barrier": {"bar": "missed, with an error in a change of 0.42 eV, against a bar of 0.40 and 1.50 for predicting no change, once two partly finished cases are counted", "least_change_taken_as_resolved": "0.45 eV"}}, "failed": {"a barrier's change between two contacts on one III–V crystal": "an error in a change of 0.22 eV, against a bar of 0.40 and 0.17 for predicting no change", "a barrier's change between two nitrides or other such compounds on Si or Ge": "an error in a change of 0.36 eV, against a bar of 0.40 and 0.26 for predicting no change"}}, "known_limit": "Where our DFT code holds a lanthanide's 4f shell in the core, it uses pslibrary's PAW files with an added f projector. That projector was set by agreement with VASP, so a repeat in VASP isn't wholly independent.", "notes": ["the 4f electrons of Er are held in the core, as for a trivalent atom", "every interface is clean and at 0 K; the search lets the outer 3 to 4 Å of each crystal mix, which for a reactive metal can take up most or all of the contact, as that may be only 11 Å thick", "the search is short and can miss the lowest arrangement, and the barriers have no image lowering or band bending", "the k-mesh is shifted to leave out the zone's centre, so states at a band's very edge aren't sampled; a negative barrier means that the Fermi level lies in the band, and its size is rough", "VASP supplied the band edges' small steps from the k-mesh to the true extrema, and the spin–orbit shift", "the learned potential was given Y in place of Er"], "caution": "Some of these results are doubtful; see the notes after them.", "electron_barrier_eV": 0.31, "hole_barrier_eV": 0.23, "hse06_band_gap_eV": 0.54, "interface_energy_J_per_m2": -2.46, "interface_energy_with_no_reservoir_J_per_m2": -2.43, "values_are": "means over the cells", "cells_without_a_result": 0, "barrier_standard_error_eV": 0.14, "barrier_standard_error_is": "from the difference between a cell's two interfaces", "chemical_potentials_against_the_elements_eV": {"Ga": -0.23, "Sb": -0.23, "Er": 0.0}, "cells": [{"contact_face": "(10-11)", "contact_strains_percent": [-3.2, -3.3], "area_angstrom2": 106.4, "formula": "Er41Ga52Sb54", "electron_barrier_eV": 0.28, "hole_barrier_eV": 0.26, "interface_energy_J_per_m2": -2.59, "rough_electron_barriers_at_the_semiconductors_upper_and_lower_faces_from_the_field_in_its_middle_eV": [0.4, 0.16], "depth_of_the_deepest_atom_whose_bonding_differs_from_the_bulks_angstrom": 4.4, "k_mesh": [4, 4, 1], "largest_force_eV_per_angstrom": 0.067, "relaxation_settled": true, "thickest_mixed_layer_angstrom": 6.9, "contact_atoms": 41, "contact_atoms_over_3.6_angstrom_from_the_semiconductors": 1, "structure_from_the_learned_potential": {"lattice_angstrom": [[8.672, 6.132, 0.0], [-8.672, 6.132, 0.0], [-5.671, -1.604, 39.04]], "species": ["Ga", "Sb", "Sb", "Er", "Er", "Er", "Er", "Er", "Er", "Er", "Ga", "Sb", "Sb", "Ga", "Ga", "Sb", "Er", "Er", "Ga", "Sb", "Ga", "Ga", "Er", "Er", "Er", "Er", "Ga", "Er", "Sb", "Er", "Sb", "Sb", "Sb", "Ga", "Sb", "Sb", "Sb", "Ga", "Ga", "Ga", "Ga", "Sb", "Ga", "Ga", "Ga", "Sb", "Sb", "Sb", "Sb", "Sb", "Sb", "Sb", "Ga", "Ga", "Ga", "Ga", "Sb", "Sb", "Sb", "Sb", "Ga", "Ga", "Ga", "Ga", "Sb", "Sb", "Sb", "Sb", "Ga", "Ga", "Ga", "Ga", "Sb", "Sb", "Sb", "Sb", "Ga", "Ga", "Ga", "Ga", "Sb", "Sb", "Sb", "Sb", "Ga", "Ga", "Ga", "Ga", "Sb", "Sb", "Sb", "Sb", "Ga", "Ga", "Ga", "Ga", "Ga", "Ga", "Ga", "Ga", "Sb", "Sb", "Sb", "Sb", "Sb", "Ga", "Sb", "Sb", "Er", "Sb", "Ga", "Ga", "Er", "Er", "Er", "Er", "Er", "Ga", "Er", "Sb", "Sb", "Sb", "Ga", "Sb", "Sb", "Ga", "Er", "Er", "Er", "Er", "Er", "Er", "Er", "Er", "Er", "Ga", "Ga", "Er", "Er", "Er", "Er", "Er", "Er", "Er", "Er", "Er", "Er"], "cartesian_positions_angstrom": [[2.332, 3.197, -17.954], [6.034, 7.455, -18.091], [-0.814, 7.045, -17.61], [0.642, 9.709, -17.234], [-4.675, 3.494, -17.369], [-1.279, 4.011, -17.416], [4.98, 4.736, -17.188], [-3.923, 7.394, -17.021], [0.294, 1.001, -16.906], [1.4, 5.438, -15.935], [-6.134, 5.608, -15.751], [-1.285, 11.093, -15.26], [-2.984, 5.029, -15.074], [2.292, 8.192, -15.088], [-6.123, 8.2, -15.208], [0.078, 2.995, -14.589], [5.851, 7.884, -14.816], [-1.079, 8.013, -14.591], [-3.902, 9.138, -14.554], [3.884, 5.65, -14.306], [-5.432, 4.004, -13.752], [1.059, 6.524, -12.982], [-8.026, 6.013, -13.218], [-4.309, 6.76, -12.937], [-1.506, 4.527, -12.35], [6.206, 4.441, -12.276], [1.005, 9.101, -12.438], [2.263, 3.87, -12.353], [6.68, 7.54, -11.88], [3.626, 7.588, -11.774], [-1.58, 7.539, -11.616], [-6.478, 7.262, -11.091], [-4.231, 4.648, -10.16], [2.033, 9.328, -9.99], [-0.039, 10.982, -9.941], [4.224, 4.714, -9.871], [0.089, 4.575, -9.763], [-2.141, 2.984, -9.67], [-2.085, 9.248, -9.57], [2.168, 3.05, -9.344], [-4.274, 5.944, -7.74], [2.151, 7.774, -7.716], [-0.022, 12.26, -7.6], [0.036, 6.166, -7.611], [4.274, 6.168, -7.594], [-2.194, 7.617, -7.546], [6.487, 7.631, -7.532], [-6.431, 7.507, -7.405], [-4.336, 4.599, -5.42], [0.0, 10.731, -5.42], [0.0, 4.599, -5.42], [4.336, 4.599, -5.42], [-2.168, 9.198, -5.42], [2.168, 3.066, -5.42], [2.168, 9.198, -5.42], [-2.168, 3.066, -5.42], [-2.168, 7.665, -3.252], [2.168, 1.533, -3.252], [2.168, 7.665, -3.252], [-2.168, 1.533, -3.252], [0.0, 0.0, -3.252], [4.336, 6.132, -3.252], [-4.336, 6.132, -3.252], [0.0, 6.132, -3.252], [0.0, 10.731, -1.084], [4.336, 4.599, -1.084], [-4.336, 4.599, -1.084], [0.0, 4.599, -1.084], [2.168, 3.066, -1.084], [-2.168, 3.066, -1.084], [-2.168, 9.198, -1.084], [2.168, 9.198, -1.084], [2.168, 1.533, 1.084], [-2.168, 1.533, 1.084], [-2.168, 7.665, 1.084], [2.168, 7.665, 1.084], [4.336, 6.132, 1.084], [0.0, 6.132, 1.084], [-8.672, 6.132, 1.084], [-4.336, 6.132, 1.084], [4.336, 4.599, 3.252], [0.0, 4.599, 3.252], [0.0, 10.731, 3.252], [-4.336, 4.599, 3.252], [-2.168, 3.066, 3.252], [2.168, 9.198, 3.252], [2.168, 3.066, 3.252], [-2.168, 9.198, 3.252], [-2.168, 1.533, 5.42], [2.168, 7.665, 5.42], [2.168, 1.533, 5.42], [-2.168, 7.665, 5.42], [0.0, 6.132, 5.42], [-4.336, 6.132, 5.42], [4.336, 6.132, 5.42], [0.0, 0.0, 5.42], [-2.164, 3.143, 7.469], [2.114, 9.212, 7.514], [2.163, 3.1, 7.565], [-2.135, 9.168, 7.604], [-4.346, 4.668, 7.602], [4.335, 4.652, 7.614], [0.005, 4.656, 7.654], [-0.028, 10.863, 7.745], [6.367, 7.778, 9.64], [4.214, 6.27, 9.861], [-2.285, 7.702, 9.894], [2.167, 7.994, 9.9], [-6.429, 5.007, 10.003], [2.355, 1.98, 9.974], [-3.238, 5.064, 10.225], [-0.644, 5.35, 10.267], [6.553, 4.702, 10.468], [2.229, 4.829, 11.357], [-0.156, 1.85, 11.641], [4.546, 8.836, 12.033], [-0.081, 7.913, 11.998], [0.189, 11.162, 12.12], [-4.429, 7.435, 12.324], [-5.973, 4.87, 13.234], [2.387, 7.049, 13.466], [-2.107, 5.346, 13.324], [7.029, 6.3, 13.618], [5.404, 3.876, 13.675], [1.571, 2.989, 13.809], [-0.483, 9.929, 14.14], [-1.57, 2.825, 14.969], [-7.778, 6.412, 15.204], [4.543, 6.472, 15.354], [-1.826, 7.597, 15.308], [0.947, 5.429, 15.658], [-4.297, 5.384, 15.921], [1.832, 9.077, 15.839], [3.58, 2.944, 16.127], [-1.779, 10.603, 16.61], [-3.701, 2.746, 16.982], [0.507, 2.782, 17.053], [7.09, 7.386, 18.567], [3.428, 7.016, 18.645], [-6.72, 6.931, 18.582], [-3.399, 7.566, 18.54], [-0.018, 7.5, 18.35], [-1.486, 4.599, 18.294], [-4.604, 4.045, 19.459], [2.047, 4.043, 19.066], [5.498, 4.411, 19.797], [0.32, 10.412, 19.131]]}, "structure_relaxed_in_r2scan": {"lattice_angstrom": [[8.672, 6.132, 0.0], [-8.672, 6.132, 0.0], [-5.619, -1.529, 38.631]], "species": ["Ga", "Sb", "Sb", "Er", "Er", "Er", "Er", "Er", "Er", "Er", "Ga", "Sb", "Sb", "Ga", "Ga", "Sb", "Er", "Er", "Ga", "Sb", "Ga", "Ga", "Er", "Er", "Er", "Er", "Ga", "Er", "Sb", "Er", "Sb", "Sb", "Sb", "Ga", "Sb", "Sb", "Sb", "Ga", "Ga", "Ga", "Ga", "Sb", "Ga", "Ga", "Ga", "Sb", "Sb", "Sb", "Sb", "Sb", "Sb", "Sb", "Ga", "Ga", "Ga", "Ga", "Sb", "Sb", "Sb", "Sb", "Ga", "Ga", "Ga", "Ga", "Sb", "Sb", "Sb", "Sb", "Ga", "Ga", "Ga", "Ga", "Sb", "Sb", "Sb", "Sb", "Ga", "Ga", "Ga", "Ga", "Sb", "Sb", "Sb", "Sb", "Ga", "Ga", "Ga", "Ga", "Sb", "Sb", "Sb", "Sb", "Ga", "Ga", "Ga", "Ga", "Ga", "Ga", "Ga", "Ga", "Sb", "Sb", "Sb", "Sb", "Sb", "Ga", "Sb", "Sb", "Er", "Sb", "Ga", "Ga", "Er", "Er", "Er", "Er", "Er", "Ga", "Er", "Sb", "Sb", "Sb", "Ga", "Sb", "Sb", "Ga", "Er", "Er", "Er", "Er", "Er", "Er", "Er", "Er", "Er", "Ga", "Ga", "Er", "Er", "Er", "Er", "Er", "Er", "Er", "Er", "Er", "Er"], "cartesian_positions_angstrom": [[2.282, 3.219, -17.94], [5.792, 7.394, -17.832], [-0.765, 7.02, -17.46], [0.64, 9.801, -17.075], [-4.668, 3.632, -17.198], [-1.328, 3.952, -17.353], [4.96, 4.566, -17.114], [-3.878, 7.308, -16.929], [0.157, 1.029, -16.834], [1.389, 5.343, -15.908], [-6.241, 5.746, -15.838], [-1.374, 11.068, -15.136], [-2.922, 4.966, -14.948], [2.178, 8.138, -15.082], [-6.128, 8.277, -15.268], [0.075, 2.958, -14.521], [5.852, 7.855, -14.72], [-1.012, 8.026, -14.507], [-3.892, 9.071, -14.447], [3.858, 5.668, -14.274], [-5.581, 4.085, -13.93], [1.144, 6.471, -12.981], [-8.049, 5.967, -13.222], [-4.314, 6.658, -12.888], [-1.344, 4.593, -12.346], [6.227, 4.443, -12.236], [1.114, 9.064, -12.509], [2.328, 3.855, -12.371], [6.627, 7.591, -11.832], [3.606, 7.457, -11.665], [-1.631, 7.544, -11.607], [-6.546, 7.284, -11.142], [-4.216, 4.665, -10.178], [2.052, 9.339, -10.041], [-0.015, 11.021, -10.001], [4.242, 4.696, -9.874], [0.118, 4.583, -9.73], [-2.119, 3.035, -9.651], [-2.05, 9.254, -9.554], [2.19, 3.05, -9.355], [-4.275, 5.936, -7.756], [2.158, 7.797, -7.732], [-0.028, 12.25, -7.619], [0.054, 6.176, -7.598], [4.273, 6.178, -7.591], [-2.19, 7.61, -7.536], [6.489, 7.638, -7.536], [-6.433, 7.5, -7.414], [-4.336, 4.599, -5.42], [0.0, 10.731, -5.42], [0.0, 4.599, -5.42], [4.336, 4.599, -5.42], [-2.168, 9.198, -5.42], [2.168, 3.066, -5.42], [2.168, 9.198, -5.42], [-2.168, 3.066, -5.42], [-2.168, 7.665, -3.252], [2.168, 1.533, -3.252], [2.168, 7.665, -3.252], [-2.168, 1.533, -3.252], [0.0, 0.0, -3.252], [4.336, 6.132, -3.252], [-4.336, 6.132, -3.252], [0.0, 6.132, -3.252], [0.0, 10.731, -1.084], [4.336, 4.599, -1.084], [-4.336, 4.599, -1.084], [0.0, 4.599, -1.084], [2.168, 3.066, -1.084], [-2.168, 3.066, -1.084], [-2.168, 9.198, -1.084], [2.168, 9.198, -1.084], [2.168, 1.533, 1.084], [-2.168, 1.533, 1.084], [-2.168, 7.665, 1.084], [2.168, 7.665, 1.084], [4.336, 6.132, 1.084], [0.0, 6.132, 1.084], [-8.672, 6.132, 1.084], [-4.336, 6.132, 1.084], [4.336, 4.599, 3.252], [0.0, 4.599, 3.252], [0.0, 10.731, 3.252], [-4.336, 4.599, 3.252], [-2.168, 3.066, 3.252], [2.168, 9.198, 3.252], [2.168, 3.066, 3.252], [-2.168, 9.198, 3.252], [-2.168, 1.533, 5.42], [2.168, 7.665, 5.42], [2.168, 1.533, 5.42], [-2.168, 7.665, 5.42], [0.0, 6.132, 5.42], [-4.336, 6.132, 5.42], [4.336, 6.132, 5.42], [0.0, 0.0, 5.42], [-2.174, 3.105, 7.51], [2.117, 9.224, 7.53], [2.183, 3.102, 7.587], [-2.122, 9.201, 7.606], [-4.34, 4.671, 7.605], [4.352, 4.665, 7.612], [-0.0, 4.628, 7.623], [-0.016, 10.885, 7.773], [6.325, 7.786, 9.728], [4.18, 6.22, 9.876], [-2.231, 7.772, 9.907], [2.212, 8.048, 9.961], [-6.39, 5.026, 10.013], [2.334, 2.021, 10.039], [-3.173, 5.078, 10.205], [-0.597, 5.392, 10.189], [6.543, 4.735, 10.642], [2.288, 4.781, 11.519], [-0.166, 1.868, 11.683], [4.555, 8.9, 12.086], [-0.068, 7.833, 11.998], [0.251, 11.215, 12.116], [-4.326, 7.361, 12.267], [-5.962, 4.935, 13.263], [2.399, 7.103, 13.46], [-2.099, 5.34, 13.296], [7.063, 6.304, 13.57], [5.318, 3.779, 13.647], [1.502, 2.957, 13.918], [-0.552, 9.898, 14.037], [-1.563, 2.843, 14.909], [-7.832, 6.316, 15.246], [4.608, 6.395, 15.191], [-1.813, 7.549, 15.27], [0.99, 5.524, 15.681], [-4.308, 5.419, 15.886], [1.787, 9.077, 15.85], [3.59, 2.923, 16.13], [-1.803, 10.445, 16.55], [-3.743, 2.696, 16.707], [0.531, 2.802, 16.904], [7.067, 7.336, 18.281], [3.512, 6.935, 18.347], [-6.742, 6.996, 18.487], [-3.395, 7.438, 18.458], [0.032, 7.525, 18.246], [-1.522, 4.582, 18.146], [-4.758, 3.964, 19.068], [1.961, 4.156, 18.943], [5.431, 4.366, 19.578], [0.27, 10.528, 18.898]]}}, {"contact_face": "(0001)", "contact_strains_percent": [-1.2, -3.2], "area_angstrom2": 106.4, "formula": "Er51Ga52Sb55", "electron_barrier_eV": 0.33, "hole_barrier_eV": 0.21, "interface_energy_J_per_m2": -2.45, "rough_electron_barriers_at_the_semiconductors_upper_and_lower_faces_from_the_field_in_its_middle_eV": [0.1, 0.55], "depth_of_the_deepest_atom_whose_bonding_differs_from_the_bulks_angstrom": 4.3, "k_mesh": [4, 2, 1], "largest_force_eV_per_angstrom": 0.077, "relaxation_settled": true, "thickest_mixed_layer_angstrom": 6.7, "contact_atoms": 51, "contact_atoms_over_3.6_angstrom_from_the_semiconductors": 10, "structure_from_the_learned_potential": {"lattice_angstrom": [[0.0, 6.132, 0.0], [-17.344, 0.0, 0.0], [0.634, 0.15, 42.437]], "species": ["Er", "Er", "Er", "Er", "Er", "Er", "Er", "Er", "Er", "Er", "Ga", "Sb", "Sb", "Ga", "Ga", "Sb", "Sb", "Er", "Er", "Er", "Er", "Ga", "Er", "Er", "Sb", "Sb", "Ga", "Sb", "Sb", "Sb", "Sb", "Er", "Ga", "Er", "Er", "Ga", "Ga", "Er", "Ga", "Ga", "Sb", "Sb", "Ga", "Sb", "Ga", "Sb", "Sb", "Sb", "Sb", "Sb", "Ga", "Ga", "Ga", "Ga", "Sb", "Sb", "Sb", "Sb", "Ga", "Ga", "Ga", "Ga", "Sb", "Sb", "Sb", "Sb", "Ga", "Ga", "Ga", "Ga", "Sb", "Sb", "Sb", "Sb", "Ga", "Ga", "Ga", "Ga", "Sb", "Sb", "Sb", "Sb", "Ga", "Ga", "Ga", "Ga", "Sb", "Sb", "Sb", "Sb", "Ga", "Ga", "Ga", "Ga", "Ga", "Sb", "Sb", "Sb", "Ga", "Ga", "Sb", "Ga", "Ga", "Ga", "Ga", "Sb", "Sb", "Sb", "Sb", "Ga", "Er", "Ga", "Sb", "Sb", "Er", "Er", "Er", "Er", "Ga", "Sb", "Ga", "Sb", "Er", "Sb", "Ga", "Er", "Sb", "Er", "Er", "Er", "Er", "Sb", "Ga", "Sb", "Sb", "Ga", "Ga", "Ga", "Er", "Er", "Er", "Er", "Er", "Er", "Er", "Er", "Er", "Er", "Er", "Er", "Er", "Er", "Er", "Er", "Er", "Er", "Er", "Er"], "cartesian_positions_angstrom": [[-14.644, 0.66, -17.235], [0.423, 4.047, -17.455], [-4.092, 0.261, -17.23], [-3.068, 3.391, -17.282], [-11.266, 0.782, -17.049], [-7.751, 0.686, -16.58], [-0.686, 0.924, -17.292], [-6.43, 3.762, -16.842], [-13.48, 3.806, -16.934], [-9.868, 3.872, -15.982], [-1.73, 5.174, -15.39], [-16.05, 2.329, -15.084], [-4.73, 1.999, -14.827], [-12.626, 5.589, -14.707], [-9.92, 0.652, -14.354], [-12.106, 2.584, -14.491], [-7.694, 4.793, -14.065], [-16.2, 5.436, -14.248], [-4.503, 4.998, -13.661], [-7.224, 1.797, -13.037], [-1.643, 2.131, -13.881], [-1.578, 5.118, -12.923], [-10.664, 4.35, -12.278], [-14.381, 2.966, -12.567], [-13.825, -0.088, -12.162], [-9.871, 1.285, -11.615], [-7.754, 4.486, -11.251], [0.205, 3.506, -11.445], [-5.338, 3.15, -10.996], [-5.611, 0.098, -10.925], [-2.467, 0.789, -11.19], [-16.674, 0.334, -10.459], [-12.655, 4.565, -9.93], [-12.49, 1.583, -9.964], [-2.549, 4.016, -10.031], [-9.64, 5.156, -9.673], [-15.127, 3.812, -9.338], [-6.251, 4.627, -8.325], [-3.869, 6.101, -7.84], [-17.451, 5.846, -7.782], [-1.997, 1.836, -7.737], [-15.16, 1.54, -7.744], [-12.948, 5.986, -7.67], [-6.404, 1.58, -7.648], [-8.72, 0.106, -7.575], [-10.781, 1.683, -7.577], [-13.008, 4.599, -5.42], [-8.672, 4.599, -5.42], [-4.336, 4.599, -5.42], [0.0, 4.599, -5.42], [-10.84, 3.066, -5.42], [-6.504, 3.066, -5.42], [-2.168, 3.066, -5.42], [-15.176, 3.066, -5.42], [-10.84, 1.533, -3.252], [-6.504, 1.533, -3.252], [-2.168, 1.533, -3.252], [-15.176, 1.533, -3.252], [-8.672, 0.0, -3.252], [-4.336, 0.0, -3.252], [0.0, 0.0, -3.252], [-13.008, 0.0, -3.252], [-8.672, 4.599, -1.084], [-4.336, 4.599, -1.084], [0.0, 4.599, -1.084], [-13.008, 4.599, -1.084], [-6.504, 3.066, -1.084], [-2.168, 3.066, -1.084], [-15.176, 3.066, -1.084], [-10.84, 3.066, -1.084], [-6.504, 1.533, 1.084], [-2.168, 1.533, 1.084], [-15.176, 1.533, 1.084], [-10.84, 1.533, 1.084], [-4.336, 0.0, 1.084], [0.0, 0.0, 1.084], [-13.008, 0.0, 1.084], [-8.672, 0.0, 1.084], [-4.336, 4.599, 3.252], [0.0, 4.599, 3.252], [-13.008, 4.599, 3.252], [-8.672, 4.599, 3.252], [-2.168, 3.066, 3.252], [-15.176, 3.066, 3.252], [-10.84, 3.066, 3.252], [-6.504, 3.066, 3.252], [-2.168, 1.533, 5.42], [-15.176, 1.533, 5.42], [-10.84, 1.533, 5.42], [-6.504, 1.533, 5.42], [0.0, 0.0, 5.42], [-13.008, 0.0, 5.42], [-8.672, 0.0, 5.42], [-4.336, 0.0, 5.42], [-2.172, 3.155, 7.485], [-17.298, 4.572, 7.517], [-4.361, 4.606, 7.548], [-8.717, 4.532, 7.588], [-15.076, 3.016, 7.592], [-6.519, 3.042, 7.626], [-12.965, 4.628, 7.711], [-10.886, 2.94, 7.727], [-4.281, 0.022, 9.648], [-0.341, 6.113, 9.605], [-8.638, 6.03, 9.728], [-2.245, 1.83, 9.736], [-6.465, 1.576, 9.844], [-15.18, 1.49, 9.8], [-10.854, 1.536, 10.092], [-12.836, 5.728, 10.247], [-15.473, 4.491, 10.775], [-0.986, 4.288, 11.32], [-8.067, 4.594, 11.96], [-3.624, 4.927, 11.932], [-0.152, 1.573, 12.062], [-8.506, 1.519, 12.269], [-4.349, 1.964, 12.245], [-13.349, 1.717, 12.402], [-6.091, 5.95, 13.353], [-15.5, 5.92, 13.506], [-15.629, 3.185, 13.578], [-11.421, 3.825, 14.266], [-1.25, 4.535, 14.272], [-2.172, 1.476, 14.408], [-5.416, 3.891, 14.685], [-8.396, 4.19, 14.975], [-8.091, 1.091, 15.368], [-11.052, 1.027, 15.776], [-14.019, 4.355, 15.832], [-5.047, 1.264, 15.89], [-16.684, 1.506, 15.819], [-3.646, 4.558, 16.641], [-11.001, 4.181, 17.061], [-13.845, 1.214, 16.88], [-16.965, 4.571, 16.867], [-2.12, 2.249, 17.052], [-6.4, 3.708, 17.337], [-8.992, 2.56, 17.554], [-8.664, 5.693, 18.32], [-1.821, 5.93, 18.723], [-12.154, 5.896, 19.122], [-3.857, 2.812, 19.317], [-5.316, 5.854, 19.2], [-15.615, 6.015, 19.18], [-10.404, 2.701, 19.984], [-13.809, 2.958, 19.393], [-0.142, 2.824, 19.346], [-7.157, 2.748, 20.049], [-5.134, 2.227, 22.729], [-3.571, 5.148, 21.929], [-8.664, 2.645, 23.259], [-7.023, 5.58, 22.355], [-12.278, 2.235, 22.568], [-10.405, 5.528, 22.158], [-15.67, 2.07, 22.228], [-13.961, 5.189, 22.177], [-1.811, 1.991, 22.163], [-0.195, 5.143, 21.985]]}, "structure_relaxed_in_r2scan": {"lattice_angstrom": [[0.0, 6.132, 0.0], [-17.344, 0.0, 0.0], [0.709, 0.082, 41.979]], "species": ["Er", "Er", "Er", "Er", "Er", "Er", "Er", "Er", "Er", "Er", "Ga", "Sb", "Sb", "Ga", "Ga", "Sb", "Sb", "Er", "Er", "Er", "Er", "Ga", "Er", "Er", "Sb", "Sb", "Ga", "Sb", "Sb", "Sb", "Sb", "Er", "Ga", "Er", "Er", "Ga", "Ga", "Er", "Ga", "Ga", "Sb", "Sb", "Ga", "Sb", "Ga", "Sb", "Sb", "Sb", "Sb", "Sb", "Ga", "Ga", "Ga", "Ga", "Sb", "Sb", "Sb", "Sb", "Ga", "Ga", "Ga", "Ga", "Sb", "Sb", "Sb", "Sb", "Ga", "Ga", "Ga", "Ga", "Sb", "Sb", "Sb", "Sb", "Ga", "Ga", "Ga", "Ga", "Sb", "Sb", "Sb", "Sb", "Ga", "Ga", "Ga", "Ga", "Sb", "Sb", "Sb", "Sb", "Ga", "Ga", "Ga", "Ga", "Ga", "Sb", "Sb", "Sb", "Ga", "Ga", "Sb", "Ga", "Ga", "Ga", "Ga", "Sb", "Sb", "Sb", "Sb", "Ga", "Er", "Ga", "Sb", "Sb", "Er", "Er", "Er", "Er", "Ga", "Sb", "Ga", "Sb", "Er", "Sb", "Ga", "Er", "Sb", "Er", "Er", "Er", "Er", "Sb", "Ga", "Sb", "Sb", "Ga", "Ga", "Ga", "Er", "Er", "Er", "Er", "Er", "Er", "Er", "Er", "Er", "Er", "Er", "Er", "Er", "Er", "Er", "Er", "Er", "Er", "Er", "Er"], "cartesian_positions_angstrom": [[-14.537, 0.831, -16.788], [0.597, 3.94, -17.202], [-3.922, 0.203, -17.118], [-2.935, 3.338, -17.196], [-11.192, 0.862, -17.118], [-7.604, 0.733, -16.521], [-0.623, 0.787, -17.152], [-6.377, 3.806, -17.038], [-13.121, 3.997, -17.218], [-9.845, 4.005, -16.107], [-1.781, 5.148, -15.228], [-16.372, 2.12, -14.773], [-4.885, 1.989, -14.915], [-12.333, 5.631, -14.777], [-9.837, 0.791, -14.483], [-12.202, 2.574, -14.642], [-7.715, 4.813, -14.142], [-16.404, 5.296, -13.998], [-4.63, 4.964, -13.73], [-7.256, 1.908, -13.044], [-1.934, 1.989, -13.999], [-1.826, 4.684, -12.817], [-10.762, 4.407, -12.332], [-14.443, 2.646, -12.556], [-13.736, -0.392, -12.333], [-9.883, 1.325, -11.754], [-7.953, 5.317, -11.373], [0.282, 3.622, -11.26], [-5.372, 3.318, -11.077], [-5.478, 0.24, -10.991], [-2.15, 0.71, -11.287], [-16.562, 0.426, -10.32], [-12.611, 4.425, -9.847], [-12.409, 1.366, -10.074], [-2.556, 3.97, -9.995], [-9.782, 4.958, -9.612], [-14.79, 3.07, -9.683], [-6.332, 4.627, -8.494], [-3.95, 6.052, -7.834], [-17.559, 5.867, -7.77], [-2.069, 1.815, -7.721], [-15.148, 1.446, -7.609], [-12.911, 5.981, -7.667], [-6.42, 1.582, -7.663], [-8.748, 0.073, -7.6], [-10.765, 1.736, -7.644], [-13.008, 4.599, -5.42], [-8.672, 4.599, -5.42], [-4.336, 4.599, -5.42], [0.0, 4.599, -5.42], [-10.84, 3.066, -5.42], [-6.504, 3.066, -5.42], [-2.168, 3.066, -5.42], [-15.176, 3.066, -5.42], [-10.84, 1.533, -3.252], [-6.504, 1.533, -3.252], [-2.168, 1.533, -3.252], [-15.176, 1.533, -3.252], [-8.672, 0.0, -3.252], [-4.336, 0.0, -3.252], [0.0, 0.0, -3.252], [-13.008, 0.0, -3.252], [-8.672, 4.599, -1.084], [-4.336, 4.599, -1.084], [0.0, 4.599, -1.084], [-13.008, 4.599, -1.084], [-6.504, 3.066, -1.084], [-2.168, 3.066, -1.084], [-15.176, 3.066, -1.084], [-10.84, 3.066, -1.084], [-6.504, 1.533, 1.084], [-2.168, 1.533, 1.084], [-15.176, 1.533, 1.084], [-10.84, 1.533, 1.084], [-4.336, 0.0, 1.084], [0.0, 0.0, 1.084], [-13.008, 0.0, 1.084], [-8.672, 0.0, 1.084], [-4.336, 4.599, 3.252], [0.0, 4.599, 3.252], [-13.008, 4.599, 3.252], [-8.672, 4.599, 3.252], [-2.168, 3.066, 3.252], [-15.176, 3.066, 3.252], [-10.84, 3.066, 3.252], [-6.504, 3.066, 3.252], [-2.168, 1.533, 5.42], [-15.176, 1.533, 5.42], [-10.84, 1.533, 5.42], [-6.504, 1.533, 5.42], [0.0, 0.0, 5.42], [-13.008, 0.0, 5.42], [-8.672, 0.0, 5.42], [-4.336, 0.0, 5.42], [-2.149, 3.131, 7.506], [-17.291, 4.592, 7.553], [-4.347, 4.585, 7.533], [-8.711, 4.542, 7.594], [-15.082, 3.035, 7.593], [-6.514, 3.041, 7.617], [-12.969, 4.647, 7.694], [-10.886, 2.953, 7.731], [-4.309, -0.021, 9.647], [-0.372, 6.04, 9.713], [-8.642, 6.072, 9.721], [-2.247, 1.768, 9.749], [-6.456, 1.603, 9.86], [-15.117, 1.573, 9.822], [-10.86, 1.56, 10.097], [-12.882, 5.788, 10.188], [-15.536, 4.514, 10.884], [-1.208, 4.106, 11.161], [-8.17, 4.704, 12.006], [-3.689, 4.865, 11.928], [-0.033, 1.623, 12.078], [-8.404, 1.645, 12.229], [-4.289, 1.879, 12.266], [-13.335, 1.838, 12.396], [-6.15, 5.981, 13.371], [-15.41, 5.977, 13.554], [-15.582, 3.209, 13.618], [-11.438, 3.717, 14.24], [-1.119, 4.534, 14.149], [-2.094, 1.461, 14.352], [-5.503, 3.833, 14.53], [-8.491, 4.318, 14.99], [-8.103, 1.173, 15.26], [-11.018, 1.22, 16.015], [-13.976, 4.313, 15.84], [-5.021, 1.344, 15.867], [-16.664, 1.519, 15.817], [-3.6, 4.624, 16.481], [-10.959, 4.27, 17.057], [-13.865, 1.119, 16.914], [-16.985, 4.571, 16.794], [-2.091, 2.279, 16.964], [-6.291, 3.89, 17.218], [-8.804, 2.645, 17.507], [-8.658, 5.794, 18.37], [-1.82, 6.023, 18.669], [-12.222, 5.876, 19.181], [-3.78, 2.872, 19.158], [-5.23, 5.937, 19.139], [-15.699, 6.005, 19.132], [-10.413, 2.67, 19.738], [-13.859, 2.927, 19.333], [-0.098, 2.836, 19.22], [-7.012, 2.953, 19.866], [-5.119, 1.86, 22.334], [-3.779, 4.845, 21.907], [-8.557, 2.59, 22.86], [-7.21, 5.6, 22.12], [-12.371, 1.974, 22.219], [-10.54, 5.209, 22.021], [-15.736, 1.981, 22.028], [-14.105, 5.097, 22.028], [-1.867, 1.783, 21.877], [-0.346, 4.967, 21.904]]}}, {"contact_face": "(10-10)", "contact_strains_percent": [4.8, -4.0], "area_angstrom2": 79.8, "formula": "Er35Ga39Sb39", "electron_barrier_eV": 0.32, "hole_barrier_eV": 0.21, "interface_energy_J_per_m2": -2.34, "rough_electron_barriers_at_the_semiconductors_upper_and_lower_faces_from_the_field_in_its_middle_eV": [0.65, 0.0], "depth_of_the_deepest_atom_whose_bonding_differs_from_the_bulks_angstrom": 4.5, "k_mesh": [4, 4, 1], "largest_force_eV_per_angstrom": 0.068, "relaxation_settled": true, "thickest_mixed_layer_angstrom": 7.5, "contact_atoms": 35, "contact_atoms_over_3.6_angstrom_from_the_semiconductors": 5, "structure_from_the_learned_potential": {"lattice_angstrom": [[4.336, 6.132, 0.0], [-8.672, 6.132, 0.0], [2.538, -2.595, 40.228]], "species": ["Er", "Er", "Ga", "Er", "Er", "Er", "Er", "Er", "Sb", "Sb", "Sb", "Ga", "Ga", "Er", "Er", "Er", "Er", "Er", "Er", "Sb", "Ga", "Ga", "Ga", "Sb", "Sb", "Sb", "Ga", "Sb", "Sb", "Ga", "Ga", "Sb", "Sb", "Sb", "Ga", "Ga", "Ga", "Sb", "Sb", "Sb", "Ga", "Ga", "Ga", "Sb", "Sb", "Sb", "Ga", "Ga", "Ga", "Sb", "Sb", "Sb", "Ga", "Ga", "Ga", "Sb", "Sb", "Sb", "Ga", "Ga", "Ga", "Sb", "Sb", "Sb", "Ga", "Ga", "Ga", "Ga", "Sb", "Ga", "Ga", "Sb", "Sb", "Sb", "Sb", "Ga", "Sb", "Ga", "Ga", "Er", "Ga", "Er", "Er", "Er", "Sb", "Ga", "Sb", "Ga", "Ga", "Er", "Er", "Er", "Er", "Sb", "Ga", "Sb", "Sb", "Er", "Er", "Sb", "Ga", "Er", "Er", "Er", "Er", "Er", "Er", "Er", "Er", "Er", "Er", "Er", "Er"], "cartesian_positions_angstrom": [[-6.977, 6.503, -16.568], [-2.982, 3.648, -16.452], [-1.426, 10.194, -15.299], [-4.422, 9.606, -15.741], [-1.116, 7.22, -15.573], [0.844, 4.351, -15.673], [3.053, 7.186, -14.686], [-4.267, 6.215, -14.032], [-6.712, 8.092, -14.008], [-1.7, 4.555, -13.88], [-2.684, 8.587, -13.123], [0.651, 6.243, -13.208], [2.741, 4.636, -13.199], [-7.378, 5.457, -12.509], [-3.937, 2.95, -12.419], [0.091, 3.173, -12.004], [-1.658, 6.306, -11.111], [-5.251, 8.514, -11.09], [2.288, 6.144, -10.732], [-4.61, 5.499, -10.76], [-7.915, 7.322, -10.148], [-1.71, 9.174, -10.109], [-1.902, 2.838, -9.934], [-3.957, 10.727, -9.534], [0.228, 4.401, -9.307], [-6.422, 7.805, -7.775], [-4.382, 6.1, -7.74], [-2.21, 7.735, -7.712], [2.152, 7.669, -7.593], [-0.078, 6.244, -7.462], [-8.572, 6.249, -7.444], [-4.336, 4.599, -5.42], [-4.336, 10.731, -5.42], [0.0, 4.599, -5.42], [-2.168, 9.198, -5.42], [-6.504, 9.198, -5.42], [-2.168, 3.066, -5.42], [-2.168, 7.665, -3.252], [-6.504, 7.665, -3.252], [-2.168, 1.533, -3.252], [-4.336, 6.132, -3.252], [-4.336, 12.264, -3.252], [0.0, 6.132, -3.252], [-4.336, 4.599, -1.084], [-4.336, 10.731, -1.084], [0.0, 4.599, -1.084], [-2.168, 9.198, -1.084], [-6.504, 9.198, -1.084], [-2.168, 3.066, -1.084], [-2.168, 7.665, 1.084], [-6.504, 7.665, 1.084], [-2.168, 1.533, 1.084], [-4.336, 6.132, 1.084], [4.336, 6.132, 1.084], [0.0, 6.132, 1.084], [-4.336, 4.599, 3.252], [-4.336, 10.731, 3.252], [0.0, 4.599, 3.252], [-2.168, 9.198, 3.252], [-6.504, 9.198, 3.252], [-2.168, 3.066, 3.252], [-2.168, 7.665, 5.42], [-6.504, 7.665, 5.42], [-2.168, 1.533, 5.42], [-4.336, 6.132, 5.42], [4.336, 6.132, 5.42], [0.0, 6.132, 5.42], [-6.378, 9.344, 7.452], [-0.006, 4.579, 7.521], [-2.283, 9.245, 7.568], [-2.151, 3.015, 7.584], [-4.334, 4.524, 7.595], [-4.299, 10.941, 7.747], [2.14, 7.601, 9.739], [-2.191, 7.648, 9.74], [-0.04, 5.767, 9.913], [-6.518, 8.565, 9.96], [-4.202, 5.666, 9.982], [-6.643, 6.067, 10.916], [3.391, 5.119, 10.901], [-2.31, 9.794, 11.432], [-0.309, 3.136, 11.613], [0.144, 7.884, 12.08], [-4.384, 7.584, 12.179], [-3.101, 4.635, 12.28], [-7.636, 6.819, 13.129], [1.252, 5.162, 13.298], [-4.071, 10.332, 13.343], [-2.187, 8.419, 14.03], [-5.564, 5.058, 14.415], [-1.471, 5.707, 14.655], [3.239, 6.489, 15.141], [-6.724, 8.848, 15.166], [0.437, 8.587, 15.294], [-4.001, 7.159, 15.615], [-3.868, 10.003, 16.03], [-0.896, 3.218, 16.322], [-1.677, 8.237, 17.448], [-3.562, 5.039, 17.539], [2.72, 5.156, 18.181], [0.815, 2.201, 18.358], [-4.903, 8.345, 18.587], [-7.027, 5.497, 18.286], [-2.482, 1.918, 18.544], [-0.295, 5.061, 18.727], [-2.649, 6.691, 20.736], [1.774, 3.564, 21.17], [-4.84, 3.618, 20.325], [-0.376, 0.57, 20.58], [-5.894, 6.5, 21.628], [-1.541, 3.709, 21.813], [-3.512, 9.778, 22.105], [0.678, 6.875, 21.908]]}, "structure_relaxed_in_r2scan": {"lattice_angstrom": [[4.336, 6.132, 0.0], [-8.672, 6.132, 0.0], [2.483, -2.682, 39.871]], "species": ["Er", "Er", "Ga", "Er", "Er", "Er", "Er", "Er", "Sb", "Sb", "Sb", "Ga", "Ga", "Er", "Er", "Er", "Er", "Er", "Er", "Sb", "Ga", "Ga", "Ga", "Sb", "Sb", "Sb", "Ga", "Sb", "Sb", "Ga", "Ga", "Sb", "Sb", "Sb", "Ga", "Ga", "Ga", "Sb", "Sb", "Sb", "Ga", "Ga", "Ga", "Sb", "Sb", "Sb", "Ga", "Ga", "Ga", "Sb", "Sb", "Sb", "Ga", "Ga", "Ga", "Sb", "Sb", "Sb", "Ga", "Ga", "Ga", "Sb", "Sb", "Sb", "Ga", "Ga", "Ga", "Ga", "Sb", "Ga", "Ga", "Sb", "Sb", "Sb", "Sb", "Ga", "Sb", "Ga", "Ga", "Er", "Ga", "Er", "Er", "Er", "Sb", "Ga", "Sb", "Ga", "Ga", "Er", "Er", "Er", "Er", "Sb", "Ga", "Sb", "Sb", "Er", "Er", "Sb", "Ga", "Er", "Er", "Er", "Er", "Er", "Er", "Er", "Er", "Er", "Er", "Er", "Er"], "cartesian_positions_angstrom": [[-7.078, 6.438, -16.515], [-3.045, 3.467, -16.334], [-1.457, 10.161, -15.212], [-4.453, 9.606, -15.703], [-1.203, 7.2, -15.512], [0.886, 4.461, -15.602], [3.107, 7.152, -14.602], [-4.291, 6.18, -14.097], [-6.733, 8.068, -14.004], [-1.723, 4.502, -13.838], [-2.775, 8.543, -13.049], [0.652, 6.326, -13.188], [2.748, 4.659, -13.14], [-7.34, 5.437, -12.515], [-4.04, 2.993, -12.433], [0.158, 3.244, -11.994], [-1.69, 6.316, -11.174], [-5.296, 8.515, -11.102], [2.257, 6.133, -10.749], [-4.615, 5.524, -10.764], [-7.966, 7.29, -10.246], [-1.616, 9.16, -10.066], [-1.886, 2.797, -9.994], [-3.966, 10.717, -9.574], [0.132, 4.518, -9.352], [-6.449, 7.859, -7.805], [-4.412, 6.154, -7.694], [-2.2, 7.744, -7.679], [2.196, 7.673, -7.597], [-0.049, 6.271, -7.417], [-8.54, 6.237, -7.454], [-4.336, 4.599, -5.42], [-4.336, 10.731, -5.42], [0.0, 4.599, -5.42], [-2.168, 9.198, -5.42], [-6.504, 9.198, -5.42], [-2.168, 3.066, -5.42], [-2.168, 7.665, -3.252], [-6.504, 7.665, -3.252], [-2.168, 1.533, -3.252], [-4.336, 6.132, -3.252], [-4.336, 12.264, -3.252], [0.0, 6.132, -3.252], [-4.336, 4.599, -1.084], [-4.336, 10.731, -1.084], [0.0, 4.599, -1.084], [-2.168, 9.198, -1.084], [-6.504, 9.198, -1.084], [-2.168, 3.066, -1.084], [-2.168, 7.665, 1.084], [-6.504, 7.665, 1.084], [-2.168, 1.533, 1.084], [-4.336, 6.132, 1.084], [4.336, 6.132, 1.084], [0.0, 6.132, 1.084], [-4.336, 4.599, 3.252], [-4.336, 10.731, 3.252], [0.0, 4.599, 3.252], [-2.168, 9.198, 3.252], [-6.504, 9.198, 3.252], [-2.168, 3.066, 3.252], [-2.168, 7.665, 5.42], [-6.504, 7.665, 5.42], [-2.168, 1.533, 5.42], [-4.336, 6.132, 5.42], [4.336, 6.132, 5.42], [0.0, 6.132, 5.42], [-6.432, 9.345, 7.477], [-0.037, 4.609, 7.531], [-2.288, 9.265, 7.574], [-2.163, 3.014, 7.606], [-4.337, 4.547, 7.605], [-4.331, 10.938, 7.721], [2.118, 7.592, 9.769], [-2.21, 7.763, 9.824], [-0.064, 5.747, 9.96], [-6.537, 8.646, 10.026], [-4.209, 5.767, 9.952], [-6.605, 6.065, 10.941], [3.525, 5.163, 10.8], [-2.278, 9.781, 11.692], [-0.325, 3.119, 11.655], [0.128, 7.85, 12.1], [-4.401, 7.578, 12.198], [-3.084, 4.608, 12.179], [-7.627, 6.811, 13.171], [1.262, 5.16, 13.301], [-4.282, 10.344, 13.368], [-2.156, 8.326, 14.102], [-5.518, 5.0, 14.296], [-1.551, 5.579, 14.563], [3.285, 6.474, 15.118], [-6.674, 8.867, 15.172], [0.479, 8.555, 15.258], [-4.037, 7.097, 15.596], [-3.698, 9.958, 15.977], [-0.819, 3.211, 16.311], [-1.615, 8.14, 17.388], [-3.536, 4.981, 17.463], [2.706, 5.098, 18.04], [0.859, 2.158, 18.306], [-4.856, 8.292, 18.471], [-6.99, 5.467, 18.237], [-2.475, 1.873, 18.424], [-0.287, 5.011, 18.719], [-2.646, 6.644, 20.545], [1.819, 3.509, 21.005], [-4.818, 3.566, 20.145], [-0.391, 0.549, 20.436], [-5.902, 6.459, 21.454], [-1.546, 3.62, 21.738], [-3.513, 9.749, 21.832], [0.677, 6.856, 21.728]]}}], "notes_on_the_results": {"notes": ["at electron barriers under 0.20 eV the Fermi level is inside r²SCAN's own conduction band, whose electrons may hold the barrier up", "at hole barriers under −0.07 eV the Fermi level is inside r²SCAN's own valence band, whose holes may hold the barrier up", "in all of its cells the two crystals have mixed, so the interface isn't abrupt: the barrier there is that of the mixed layer found, and not of the contact's own crystal and face, and the interface energy includes the heat of that reaction, as far as this thin cell and short search let it go", "the search could add or remove atoms at the chemical potentials given, as if from a reservoir, and the interface energy includes what that gained; had the two crystals been their only source, with pure elements left over, the same cells would give −2.43 J/m², or less if those elements reacted in turn", "the learned potential has this contact's own cell up to 4% from r²SCAN's, so its choice of cells, and the strain energy that the interface energy rests on, are less sure", "the calculated gap is 0.2 to 0.4 eV narrower than the measured one"]}, "run_times": ["structure search with the learned potential PET-MAD, 3 runs (113 to 158 atoms): 450 to 631 s each on 16 vCPUs (Intel Xeon).", "r²SCAN relaxation in our DFT code, 2 runs (113 to 147 atoms): 157 to 333 s each on 16 vCPUs (AMD EPYC).", "r²SCAN single point in our DFT code (147 atoms): 1,803 s on 60 vCPUs (Intel Xeon).", "r²SCAN relaxation in our DFT code (158 atoms): 491 s on 60 vCPUs (Intel Xeon).", "r²SCAN single point in our DFT code (158 atoms): 158 s on 60 vCPUs (AMD EPYC).", "r²SCAN single point in our DFT code (113 atoms): 296 s on 16 vCPUs (AMD EPYC)."]}